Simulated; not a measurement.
{"formula": "Fe2CoZnN", "space_group": "P4/mmm", "property": "plasma frequency and Fermi velocity", "method": {"name": "r²SCAN", "program": "The DFT code and BoltzTraP2 26.3.1", "known_error": "In our tests on 28 metals, its plasma frequencies missed the measured ones by 13% in the median and were mostly too high, most of all in the magnets Fe and FeSn, at 1.7 and 2.6 times the measured."}, "notes": ["BoltzTraP2 interpolated the bands from 322 irreducible k-points. The sums over the Fermi surface are at 300 K, without spin–orbit coupling. The plasma frequency is Drude's, unscreened. All electrons are taken to have one mean free path λ, which isn't calculated. Correlations that make electrons heavier are left out.", "These are the figures of the magnetic order that is given, and can change much with that order.", "The remaining notes are on the crystal's structure and ground state.", "r²SCAN can give a metal moments that are too large, or that the real one lacks, and can choose the wrong order."], "structure": {"cell": {"a": 3.774, "c": 3.769}, "sites": [["Fe", "2e", 0, 0.5, 0.5], ["Co", "1a", 0, 0, 0], ["Zn", "1c", 0.5, 0.5, 0], ["N", "1b", 0, 0, 0.5]], "relaxed_in": "r²SCAN", "starting_structure": "a calculated one from the Open Quantum Materials Database"}, "values": {"plasma_frequency_eV": 3.67, "rms_fermi_velocity_1e5_m_per_s": 3.21, "resistivity_times_mean_free_path_1e-16_ohm_m2": 13.5, "lowest_plasma_frequency_eV": 3.23, "highest_plasma_frequency_eV": 3.87, "resistivity_times_mean_free_path_along_best_axis_1e-16_ohm_m2": 11.7, "resistivity_times_mean_free_path_along_worst_axis_1e-16_ohm_m2": 19.5, "spin_polarisation_of_current_percent": 16}, "ground_state": {"method": "r²SCAN", "program": "dft", "energy_above_hull_meV_per_atom": 81, "magnetic_order": "ferromagnetic"}, "notes_on_the_results": {"notes": ["The plasma frequency is 3.87 eV in the ab plane and 3.23 along c, with a root mean square of 3.67.", "The resistivity times λ is 11.7 × 10⁻¹⁶ Ω m² in the ab plane and 19.5 along c, with a harmonic mean of 13.5.", "The mean plasma frequency is 2.79 eV for the majority spin and 2.38 eV for the minority spin, which add in squares. In these sums the two spins have 0.10 and 0.44 states per eV and atom, with root-mean-square velocities of 5.78 and 2.29 × 10⁵ m/s. With one relaxation time, the current's spin polarisation is 16%, in favour of the majority spin."]}, "run_times": {"this_property": ["r²SCAN single point with band energies (5 atoms, 1,458 k-points, bands at 135 k-points, spin-polarised): 22 s on 4 vCPUs (AMD EPYC).", "r²SCAN single point with band energies, 2 runs (5 atoms, 1,458 k-points, spin-polarised): 10 s (bands at 320 k-points) and 11 s (bands at 322 k-points) on 16 vCPUs (AMD EPYC).", "BoltzTraP2, band interpolation and Boltzmann transport, 2 runs (5 atoms): 11 s (7 bands, 135 irreducible k-points) and 14 s (8 bands, 322 irreducible k-points) on 4 vCPUs (AMD EPYC).", "Together these used 8.7 vCPU-minutes."]}}